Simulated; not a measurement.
{"formula": "Cr0.25Mo0.75", "space_group": "Im-3m", "property": "random alloy", "of": {"alloy": "Cr1-xMox", "x": 0.75}, "method": {"name": "r²SCAN on a special quasirandom cell of 60 atoms, at 0 K and without the entropy of mixing", "program": "The DFT code, and icet 4.0 for the arrangement", "known_error": "In our tests on six alloys of two metals, the mixing energy missed the measured or fitted one by 17 meV per atom on average, and by 48 in Cu–Au; but only one of those (Fe–V) had Cr, Fe or Co, and in other tests the formation energies of several compounds of these metals were 100 to 200 meV per atom off."}, "notes": ["The cell's spins were started in the antiferromagnetic order that was found for Cr. No other start was tried, so a lower state may exist, and a real alloy's spins may be disordered. The mixing energy is taken from each end member's own lowest state, which for Mo has no moments.", "In our tests on metals, r²SCAN made strong magnets' moments 14% too large on average, and gave moments to many that have no magnetic order, which can also shift a mixing energy.", "The distances are means over each shared site's 8 nearest atoms.", "Our list of phases has no other structure of this formula, so none was compared.", "r²SCAN puts the magnetic metals Cr, Fe and Co too low in energy beside many of their compounds, so one that has been made can seem unstable, most of all where that element is among its competing phases. In our tests, the formation energies of CoSb, Co₂P, Zr₂Co, HfCo₂, FeGe, FeSi and Cr₃Si lay about 0.1 to 0.2 eV per atom above measured ones, but those of Pt's alloys with Cr or Fe (CrPt₃, FePt, FePt₃ and Fe₃Pt) lay about as far below."], "values": {"mixing_energy_meV_per_atom": 95.3, "interaction_parameter_eV_per_shared_site": 0.508, "formation_energy_eV_per_atom": 0.097, "net_spin_moment_μB_per_atom": 0.0, "mean_sizes_of_spin_moments_in_atomic_spheres_μB": {"Cr": 2.05, "Mo": 0.47}, "density_g_per_cm3": 9.42, "volume_Å3_per_atom": 14.98, "volume_above_vegards_law_percent": 0.2, "mean_nearest_neighbour_distances_Å": {"Cr–Cr": 2.67, "Cr–Mo": 2.69, "Mo–Mo": 2.69}}, "structure": {"cell": {"a": 3.106}, "sites": [[{"Cr": 0.25, "Mo": 0.75}, "2a", 0, 0, 0]], "relaxed_in": "r²SCAN", "starting_structure": "one between the relaxed Cr and Mo, both begun in the structure of Cr, which is a measured one from the Crystallography Open Database"}, "ground_state": {"method": "r²SCAN", "program": "dft", "energy_above_hull_meV_per_atom": 97}, "notes_on_the_results": {"notes": ["The mixing energy takes the end members on their usual meshes, and would be 96.0 meV per atom with them on the cell's own k-points. In our tests on small cells of metals, the k-points left errors of up to 4 meV per atom in the mixing energy.", "The structure is the supercell's average, in Cr's symmetry, and the atoms lie up to 0.05 Å from its sites. A learned potential took the relaxation's first steps, and DFT finished it.", "The formation energy is relative to antiferromagnetic bcc Cr and bcc Mo."]}, "run_times": {"this_property": ["r²SCAN single point, 20 runs: from 1 s (1 atom, 17×17×17 k-mesh, light settings) to 43 s (2 atoms, 2,916 k-points, spin-polarised, light settings) on 4 vCPUs, summing to 3.5 min.", "r²SCAN single point (60 atoms, 120 k-points, spin-polarised): 20 min on 32 vCPUs (AMD EPYC).", "r²SCAN single point (2 atoms, 3,600 k-points, spin-polarised): 29 s on 16 vCPUs (AMD EPYC).", "r²SCAN relaxation, 6 runs: from 4 s (1 atom, 18×18×18 k-mesh, 5 steps) to 32 s (2 atoms, 8,788 k-points, spin-polarised, 5 steps) on 4 vCPUs, summing to 84 s.", "r²SCAN relaxation (60 atoms, 48 k-points, spin-polarised, 6 steps): 73 min on 16 vCPUs (AMD EPYC).", "r²SCAN single point with band energies, 4 runs: from 2 s (1 atom, 14×14×14 k-mesh, bands at 413 k-points) to 16 s (2 atoms, 8,788 k-points, bands at 288 k-points, spin-polarised) on 4 vCPUs, summing to 41 s.", "The learned potential PET-MAD, first guess at the structure, which DFT may not use (1 atom): 16 s on 4 vCPUs (Intel Xeon).", "The learned potential PET-OMat, relaxations of the shaken end members, with the choice of their supercell (60 atoms): 14 s on 4 vCPUs (Intel Xeon).", "icet and the learned potential PET-OMat, search for a special quasirandom structure, and its relaxation to start DFT from (60 atoms): 22 s on 4 vCPUs (Intel Xeon).", "Together these used 31 vCPU-hours.", "Its runs, timed or not, include those on its pure end members."]}}